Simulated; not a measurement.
{"material": "amorphous SiO₂/largely crystalline HfO₂ with an oxide layer of 75% Nb and 25% La", "family": "dipole layers between amorphous silica and largely crystalline hafnia", "design": {"dopant": "Nb", "codopant": "La", "share": 25}, "added_cations_1e14_per_cm2": {"La": 1.81, "Nb": 5.44}, "method": "Learned potentials made this structure. NEP89 quenched the two films, and PET-MAD relaxed them, and then, with every mass set to 25 u, melted the middle of the stack at 5000 K, held it at 3200 K for 4.5 ps, cooled it to 1400 K in 9 ps and then to 100 K, and relaxed it. r²SCAN at 500 eV (PAW, Γ point, dipole correction) then relaxed it for up to 12 steps, towards 0.12 eV/Å. Atoms tagged 0 stayed where the potentials put them, and those tagged 2 moved as one body. The undoped stacks' and crystalline oxides' values were calculated beforehand in the DFT code, with the same PAW files. A threshold shift is the vacuum step of a blank, which is the same stack with a layer of HfO₂, less this stack's.", "check_against_measurements": "This method missed its check: for six elements, differences between mean shifts were 0.32 V off, where 0.25 was allowed and predicting no change gives 0.44. That supports a large change's direction, and not its size. The other quantities are unchecked. No measured shift was compared for Nb.", "limits": "There is no silicon channel, gate metal or fixed charge, and the layer was put at the interface by hand. The potentials have no explicit long-range electrostatics. PET-MAD's energies favour large dipoles more than r²SCAN's do, so it probably exaggerates differences between layers. The slab's free faces can set its gap. The melt's height is fixed by an assumed volume for each oxide, which the added thickness mostly repeats.", "note": "This is one small glass. Its step scatters from glass to glass by 0.6 to 1.2 V, depending on the layer, so only the mean of many is a prediction. A state's shares are as the DFT code divides it among the atoms, and another division would give other shares.", "zero_of_the_shifts": "The blank only adds HfO₂ to HfO₂, which should shift nothing, yet its vacuum step lies 0.26 ± 0.05 V from that of the stack with no layer, for an unknown cause. So the zero of these shifts is unsure by about that much, and those from the blank were mostly more negative than the measured ones. This layer's mean shift is negative from the blank and positive from the stack with no layer, so the calculation doesn't show which way it moves a threshold.", "threshold_shift_of_all_cells_V": {"mean": -0.256, "standard_error": 0.071, "cells": 127, "mean_from_the_stack_with_no_layer": 0.009}, "r2SCAN": {"vacuum_step_hafnia_less_silica_eV": -1.675, "slab_gap_eV": 3.122, "highest_filled_state_shares": {"Si": 0.0, "O": 0.92, "Hf": 0.05, "La": 0.01, "Nb": 0.01}, "lowest_empty_state_shares": {"Si": 0.0, "O": 0.33, "Hf": 0.08, "La": 0.0, "Nb": 0.58}, "threshold_shift_V": -0.19, "largest_force_left_eV_per_angstrom": 0.117, "dopants": {"La": {"effective_coordination_number": 5.73, "oxygen_bond_angstrom": 2.449, "share_of_its_oxygens_on_Si": 0.27, "share_of_its_oxygens_on_Hf": 0.27}, "Nb": {"effective_coordination_number": 4.17, "oxygen_bond_angstrom": 1.886, "share_of_its_oxygens_on_Si": 0.27, "share_of_its_oxygens_on_Hf": 0.46}}, "Si_O_Si_bridges": 44, "oxygens_on_one_Si": 8, "O_O_bonds": 0}, "structure_from_the_learned_potentials": {"cell_angstrom": [10.5, 10.5, 30.0], "elements": "Si O O O O Si O Si O O O O O O O O Si O O O O Si Si O Si Si Si Si O O O O O O O O O Si O O O Si Si O O O Si O Si Si Si Si O O Si O O O O O O O Si Si O O Si Si O Si O O O O O O O Hf O O O O O O Hf Hf Hf Hf Hf Hf Hf O O Hf Hf Hf Hf Hf Hf Hf Hf Hf Hf O O O O O Hf O O O Hf O O Hf O O O O O O O O O O O O O Hf O O Hf O O O O O Hf O O O O O O La O Nb Nb O O O O O O La O O Nb O Nb O O O Nb O Nb O O O", "tags": "00000110011001011111111110001000100000011011111001110100100101001111111022111212111212111222212111111221221221112122111222122212221122221112211211111111111111111111111111", "positions_angstrom": [[9.438, 1.567, 7.417], [3.667, 6.087, 7.576], [10.252, 8.343, 5.797], [7.912, 2.169, 7.57], [0.241, 3.894, 8.698], [1.139, 7.226, 11.293], [1.367, 9.2, 16.11], [0.986, 3.529, 7.325], [6.335, 0.138, 7.332], [6.654, 5.996, 11.745], [4.328, 10.259, 10.458], [3.45, 8.221, 9.1], [4.907, 9.695, 5.44], [1.275, 2.256, 10.841], [9.073, 8.654, 8.296], [0.151, 3.706, 12.869], [9.155, 3.718, 12.254], [6.484, 0.75, 11.605], [1.143, 5.834, 10.397], [3.65, 9.816, 12.931], [2.488, 8.178, 11.328], [6.26, 7.189, 10.776], [4.477, 0.211, 14.006], [0.963, 6.779, 12.834], [10.334, 5.071, 9.732], [6.342, 1.71, 7.687], [2.511, 9.424, 8.51], [1.383, 8.343, 6.0], [0.844, 9.279, 13.476], [2.467, 2.821, 7.447], [5.47, 8.047, 7.38], [5.261, 2.635, 6.871], [4.332, 1.784, 13.846], [9.355, 0.16, 6.636], [1.267, 4.969, 6.651], [10.402, 2.577, 6.561], [9.43, 6.233, 9.037], [3.481, 10.419, 5.852], [10.253, 1.352, 8.811], [1.764, 10.377, 9.558], [5.45, 6.563, 9.518], [2.72, 5.62, 6.33], [4.241, 2.949, 12.717], [9.319, 4.429, 10.815], [5.838, 1.714, 9.225], [5.2, 8.109, 11.627], [1.348, 2.712, 12.429], [7.583, 8.795, 6.051], [6.082, 9.27, 6.516], [5.28, 1.105, 10.604], [3.866, 9.064, 11.496], [9.12, 7.716, 9.603], [2.229, 6.995, 5.566], [10.385, 0.15, 11.298], [9.071, 9.065, 6.707], [2.196, 9.582, 5.281], [1.13, 1.339, 13.285], [1.453, 8.596, 7.606], [3.56, 4.339, 5.664], [7.65, 7.886, 10.311], [3.37, 10.364, 7.492], [10.334, 8.022, 10.666], [4.518, 7.212, 8.389], [3.714, 2.834, 6.35], [4.008, 10.201, 15.504], [5.46, 3.987, 12.887], [0.138, 0.095, 12.912], [6.626, 5.104, 13.065], [2.72, 3.5, 12.769], [0.647, 0.932, 10.1], [4.367, 2.27, 11.255], [3.457, 1.497, 5.42], [0.261, 9.745, 22.692], [3.766, 1.971, 22.9], [7.205, 2.128, 14.568], [0.126, 5.913, 18.745], [3.891, 6.784, 19.51], [7.264, 0.498, 24.281], [5.46, 3.389, 20.949], [7.26, 9.744, 22.694], [7.37, 8.495, 19.201], [3.664, 3.777, 18.941], [2.297, 6.402, 17.344], [5.512, 6.905, 24.712], [7.396, 4.653, 20.52], [3.764, 0.497, 24.28], [9.037, 1.88, 19.212], [7.316, 9.818, 20.674], [1.942, 7.242, 19.112], [2.012, 8.336, 23.177], [9.013, 3.089, 23.196], [9.011, 4.463, 24.666], [2.014, 1.648, 24.716], [9.086, 7.27, 19.376], [5.513, 8.335, 23.176], [0.26, 9.928, 20.581], [1.932, 2.005, 19.392], [3.484, 4.736, 17.043], [5.792, 7.028, 18.798], [3.86, 4.988, 20.635], [3.598, 9.837, 20.571], [7.262, 5.755, 24.291], [3.762, 5.756, 24.29], [5.42, 8.934, 20.967], [9.012, 6.904, 24.712], [5.511, 9.71, 24.643], [5.457, 2.336, 17.403], [2.01, 4.463, 24.665], [5.514, 3.087, 23.197], [5.931, 8.483, 17.229], [0.301, 6.522, 15.457], [1.952, 0.58, 20.881], [0.262, 5.754, 24.29], [7.691, 9.078, 15.363], [3.76, 4.495, 22.711], [0.263, 0.498, 24.28], [8.977, 0.559, 20.724], [8.344, 0.471, 17.818], [9.043, 8.552, 21.076], [0.261, 4.496, 22.71], [5.512, 4.463, 24.665], [7.263, 4.497, 22.71], [2.082, 8.544, 21.022], [0.263, 1.974, 22.901], [9.015, 9.708, 24.645], [2.011, 6.904, 24.71], [6.485, 0.857, 19.79], [3.763, 7.219, 22.895], [0.262, 7.218, 22.893], [9.013, 8.334, 23.177], [6.003, 10.209, 13.908], [9.021, 3.248, 21.028], [2.014, 3.087, 23.196], [9.014, 1.647, 24.718], [7.262, 7.218, 22.894], [7.264, 1.973, 22.902], [7.539, 5.946, 18.879], [9.145, 4.419, 16.601], [0.25, 4.58, 20.573], [5.515, 1.648, 24.719], [2.014, 9.71, 24.645], [0.313, 0.786, 19.053], [0.297, 8.475, 19.198], [3.758, 9.744, 22.692], [1.984, 3.301, 21.033], [5.566, 7.949, 14.978], [6.415, 5.905, 14.439], [7.817, 9.241, 17.128], [0.226, 5.226, 16.848], [8.54, 2.243, 12.124], [9.115, 5.807, 20.849], [7.354, 3.235, 19.002], [3.129, 7.462, 14.661], [2.291, 1.282, 17.398], [8.129, 4.511, 13.224], [6.671, 3.972, 16.117], [1.915, 5.805, 20.597], [3.928, 1.138, 19.58], [2.702, 10.097, 16.912], [5.742, 5.863, 20.662], [1.366, 7.727, 14.471], [9.019, 7.877, 17.382], [1.563, 3.999, 16.611], [0.194, 3.235, 19.043], [7.532, 0.988, 13.245], [4.432, 4.108, 15.556], [5.455, 2.3, 19.189], [5.286, 5.769, 17.37], [9.172, 0.126, 13.609], [3.052, 9.168, 18.582]]}, "structure_after_r2SCAN": {"cell_angstrom": [10.5, 10.5, 30.0], "elements": "Si O O O O Si O Si O O O O O O O O Si O O O O Si Si O Si Si Si Si O O O O O O O O O Si O O O Si Si O O O Si O Si Si Si Si O O Si O O O O O O O Si Si O O Si Si O Si O O O O O O O Hf O O O O O O Hf Hf Hf Hf Hf Hf Hf O O Hf Hf Hf Hf Hf Hf Hf Hf Hf Hf O O O O O Hf O O O Hf O O Hf O O O O O O O O O O O O O Hf O O Hf O O O O O Hf O O O O O O La O Nb Nb O O O O O O La O O Nb O Nb O O O Nb O Nb O O O", "tags": "00000110011001011111111110001000100000011011111001110100100101001111111022111212111212111222212111111221221221112122111222122212221122221112211211111111111111111111111111", "positions_angstrom": [[9.438, 1.567, 7.417], [3.667, 6.087, 7.576], [10.252, 8.343, 5.797], [7.912, 2.169, 7.57], [0.241, 3.894, 8.698], [1.144, 7.208, 11.248], [1.305, 8.943, 16.108], [0.986, 3.529, 7.325], [6.335, 0.138, 7.332], [6.535, 6.033, 11.888], [4.272, 10.256, 10.452], [3.45, 8.221, 9.1], [4.907, 9.695, 5.44], [1.241, 2.207, 10.871], [9.073, 8.654, 8.296], [0.109, 3.612, 12.906], [9.142, 3.68, 12.228], [6.418, 0.707, 11.613], [1.18, 5.844, 10.321], [3.685, 9.723, 12.969], [2.481, 8.168, 11.324], [6.245, 7.158, 10.802], [4.49, 0.117, 14.066], [0.952, 6.679, 12.761], [10.349, 5.078, 9.719], [6.342, 1.71, 7.687], [2.511, 9.424, 8.51], [1.383, 8.343, 6.0], [0.769, 9.167, 13.481], [2.467, 2.821, 7.447], [5.47, 8.047, 7.38], [5.261, 2.635, 6.871], [4.306, 1.676, 13.845], [9.355, 0.16, 6.636], [1.267, 4.969, 6.651], [10.402, 2.577, 6.561], [9.43, 6.233, 9.037], [3.481, 10.419, 5.852], [10.253, 1.352, 8.811], [1.74, 10.353, 9.56], [5.445, 6.552, 9.527], [2.72, 5.62, 6.33], [4.196, 2.863, 12.74], [9.361, 4.431, 10.819], [5.82, 1.702, 9.226], [5.204, 8.131, 11.605], [1.308, 2.624, 12.467], [7.583, 8.795, 6.051], [6.082, 9.27, 6.516], [5.234, 1.092, 10.597], [3.853, 9.054, 11.491], [9.116, 7.708, 9.602], [2.229, 6.995, 5.566], [10.345, 0.098, 11.297], [9.071, 9.065, 6.707], [2.196, 9.582, 5.281], [1.091, 1.235, 13.298], [1.453, 8.596, 7.606], [3.56, 4.339, 5.664], [7.654, 7.822, 10.34], [3.37, 10.364, 7.492], [10.333, 8.014, 10.656], [4.518, 7.212, 8.389], [3.714, 2.834, 6.35], [3.989, 10.03, 15.53], [5.436, 3.884, 12.848], [0.091, -0.001, 12.915], [6.586, 4.993, 13.112], [2.676, 3.411, 12.824], [0.618, 0.896, 10.11], [4.297, 2.228, 11.255], [3.457, 1.497, 5.42], [0.155, 9.219, 22.705], [3.659, 1.445, 22.913], [7.185, 2.127, 14.529], [0.038, 5.408, 18.738], [3.779, 6.387, 19.642], [7.158, -0.027, 24.294], [5.359, 2.878, 20.944], [7.154, 9.219, 22.707], [7.277, 7.989, 19.189], [3.464, 3.234, 19.022], [2.253, 5.898, 17.385], [5.406, 6.38, 24.725], [7.295, 4.134, 20.526], [3.657, -0.029, 24.292], [8.943, 1.334, 19.246], [7.223, 9.311, 20.671], [1.844, 6.746, 19.129], [1.906, 7.81, 23.19], [8.907, 2.563, 23.209], [8.905, 3.937, 24.678], [1.908, 1.123, 24.729], [8.984, 6.74, 19.385], [5.407, 7.81, 23.189], [0.173, 9.402, 20.599], [1.849, 1.493, 19.466], [3.321, 4.155, 17.048], [5.663, 6.535, 18.86], [3.74, 4.502, 20.657], [3.501, 9.292, 20.571], [7.156, 5.229, 24.304], [3.656, 5.23, 24.303], [5.338, 8.42, 20.968], [8.906, 6.379, 24.724], [5.405, 9.184, 24.656], [5.266, 2.015, 17.428], [1.904, 3.937, 24.678], [5.408, 2.562, 23.21], [5.877, 7.888, 17.143], [0.316, 6.299, 15.403], [1.881, 0.05, 20.918], [0.156, 5.229, 24.302], [7.666, 8.661, 15.34], [3.654, 3.97, 22.724], [0.157, -0.027, 24.292], [8.891, 0.034, 20.766], [8.28, -0.122, 17.872], [8.933, 8.024, 21.086], [0.155, 3.971, 22.723], [5.406, 3.938, 24.678], [7.157, 3.972, 22.723], [1.958, 8.034, 21.033], [0.157, 1.448, 22.914], [8.909, 9.182, 24.657], [1.905, 6.379, 24.723], [6.437, 0.369, 19.774], [3.657, 6.693, 22.908], [0.155, 6.693, 22.906], [8.907, 7.808, 23.19], [6.039, 10.172, 13.99], [8.905, 2.723, 21.046], [1.908, 2.562, 23.209], [8.907, 1.122, 24.731], [7.156, 6.692, 22.906], [7.158, 1.447, 22.915], [7.418, 5.438, 18.898], [9.049, 4.192, 16.522], [0.148, 4.056, 20.574], [5.409, 1.122, 24.732], [1.908, 9.184, 24.658], [0.233, 0.261, 19.093], [0.187, 7.959, 19.206], [3.652, 9.218, 22.704], [1.861, 2.791, 21.086], [5.517, 7.797, 14.788], [6.338, 5.675, 14.546], [7.756, 8.677, 17.119], [0.143, 4.955, 16.76], [8.498, 2.217, 12.068], [9.013, 5.281, 20.856], [7.268, 2.724, 18.999], [3.078, 7.34, 14.638], [2.243, 0.915, 17.457], [8.118, 4.496, 13.167], [6.583, 3.768, 16.239], [1.801, 5.294, 20.602], [3.876, 0.596, 19.618], [2.672, 9.751, 16.925], [5.641, 5.353, 20.697], [1.314, 7.566, 14.426], [8.935, 7.276, 17.361], [1.367, 3.629, 16.489], [0.099, 2.698, 19.082], [7.506, 0.978, 13.214], [4.324, 3.84, 15.514], [5.35, 1.811, 19.206], [5.09, 5.104, 17.662], [9.113, 0.065, 13.598], [2.952, 8.714, 18.56]]}, "run_times": ["melt and quench of 2 cells with the learned potential PET-MAD, 64 runs (170 atoms): 2,543 to 5,488 s each on 4 vCPUs (AMD EPYC, Intel Xeon).", "r²SCAN relaxation, 128 runs (170 atoms): 110 to 845 s each on 16 vCPUs (AMD EPYC, Intel Xeon).", "HSE06 single point, 4 runs (170 atoms): 463 to 545 s each on 16 vCPUs (AMD EPYC)."]}